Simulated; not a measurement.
{"material": "amorphous Si₅₂B₄₈ oxide", "nominal_atomic_percent": {"B": 17.39, "O": 63.77, "Si": 18.84}, "how_its_cells_were_made": "The learned potential PET-MAD-S 1.6 cooled 6 melts of about 101 atoms (starting temperature 4300 to 4500 K) at 120 K/ps, with its pressure corrected to DFT's, to 45% of their starting temperature, and then to 300 K in a few ps. VASP, in r²SCAN+rVV10 without spin, then relaxed each glass's atoms and volume at 0 K. Springs kept the hot anions from pairing. So fast a quench leaves more disorder than a real glass has, and the composition may really crystallise or unmix.", "cell": "Number 6 of 6. One cell's values scatter about the glass's.", "atoms_in_the_cell": {"B": 18, "O": 65, "Si": 19}, "structure": {"method": "A learned potential's quench, last relaxed in r²SCAN+rVV10 by our DFT code.", "cubic_cell_side_angstrom": 11.493, "positions_angstrom": {"B": [[9.2, 7.84, 3.44], [4.13, 4.72, 0.14], [10.35, 4.88, 6.54], [9.27, 8.51, 11.18], [2.59, 6.45, 4.81], [7.14, 0.57, 9.37], [9.58, 6.7, 9.68], [0.95, 9.78, 8.93], [8.42, 2.47, 10.6], [5.81, 8.1, 2.78], [0.75, 6.6, 3.11], [0.06, 2.17, 1.42], [11.24, 7.75, 8.19], [9.7, 0.85, 5.36], [10.54, 1.99, 9.25], [7.82, 8.94, 1.61], [11.03, 3.64, 7.65], [7.11, 8.51, 6.49]], "O": [[4.67, 3.59, 11.07], [4.05, 3.2, 5.31], [7.92, 2.07, 2.39], [2.55, 10.83, 1.02], [10.57, 8.4, 0.08], [11.02, 8.04, 6.88], [6.2, 4.17, 2.23], [0.01, 5.49, 3.41], [5.09, 8.72, 3.76], [8.3, 7.85, 6.68], [9.05, 6.52, 3.13], [3.99, 9.89, 10.53], [3.57, 7.2, 5.39], [6.02, 7.84, 6.05], [9.8, 5.89, 5.87], [1.85, 7.01, 3.79], [8.92, 7.85, 10.04], [7.0, 9.86, 6.73], [5.61, 1.76, 1.25], [0.17, 4.69, 6.99], [2.87, 4.0, 3.02], [3.65, 1.1, 3.86], [9.84, 8.22, 4.59], [0.76, 3.34, 1.53], [4.93, 5.76, 0.49], [0.62, 8.45, 8.98], [0.23, 9.97, 1.8], [1.32, 0.14, 3.44], [3.96, 11.18, 8.2], [9.91, 1.48, 4.19], [3.07, 2.2, 1.08], [6.48, 8.86, 1.84], [7.65, 0.62, 8.1], [2.35, 5.17, 5.25], [6.21, 11.1, 9.66], [0.28, 7.34, 2.07], [8.46, 0.34, 5.65], [6.01, 2.16, 3.93], [9.24, 5.5, 10.22], [2.45, 0.23, 5.98], [8.7, 8.82, 2.65], [1.54, 10.41, 9.99], [5.02, 0.78, 6.05], [10.55, 6.7, 8.73], [9.48, 10.33, 7.52], [4.12, 9.71, 6.01], [0.63, 1.0, 1.03], [0.64, 10.51, 7.81], [8.01, 3.51, 11.38], [8.29, 9.19, 0.35], [11.44, 2.81, 8.6], [1.61, 2.49, 4.77], [7.53, 5.93, 0.75], [9.41, 3.93, 3.54], [1.79, 8.5, 0.23], [4.23, 1.03, 10.5], [10.77, 0.7, 6.23], [2.8, 4.74, 0.52], [9.72, 2.53, 10.18], [10.25, 2.16, 1.7], [5.87, 6.73, 2.72], [10.5, 0.68, 8.95], [9.73, 3.74, 7.09], [9.91, 5.0, 1.21], [7.51, 1.49, 10.31]], "Si": [[8.09, 11.02, 7.01], [1.21, 11.25, 1.86], [4.43, 2.09, 0.2], [9.35, 2.4, 3.0], [8.69, 4.97, 0.14], [2.5, 9.87, 11.2], [6.4, 2.56, 2.41], [2.17, 0.96, 4.54], [4.75, 1.81, 4.82], [10.78, 11.31, 7.6], [6.15, 5.64, 1.55], [9.99, 5.25, 2.81], [2.68, 3.73, 4.62], [4.59, 11.16, 9.7], [2.35, 3.57, 1.55], [4.67, 8.37, 5.29], [9.73, 7.51, 6.03], [0.36, 8.55, 1.03], [3.89, 11.2, 6.58]]}}, "density": {"method": "The volume that VASP's r²SCAN+rVV10 gave after the learned potential's quench.", "known_error": "It was 4% from the measured density (root mean square) in 45 oxide glasses and dense films.", "caution": "Some of these results are doubtful; see the notes after them.", "g_per_cm3": 1.93, "notes_on_the_results": {"caution": ["In this cell, 10% of the volume lies over 2.2 Å from any atom, where another cell of this glass has 4%. Such holes can put the density, the conductivity and the dielectric constants far under a dense film's."]}}, "thermal_conductivity": {"method": "Calculated by the harmonic theory of Allen and Feldman, in r²SCAN+rVV10 without spin, by our plane-wave PAW DFT code. That relaxed the cell's atoms again at its volume, to 0.003 eV/Å, and found its force constants by perturbation theory, at 500 eV and Γ. They were interpolated to 4×4×4 wavevectors, with the long-ranged forces of the Born charges. A mode's diffusivity sums its couplings to the others by the heat flux, and we gave that sum's delta function a Gaussian's standard deviation of 1.8 meV, which is four spacings of the lower half of the modes. The modes have Bose–Einstein statistics, and the structure is frozen at every temperature. Anharmonicity, the long free paths of sound waves, any electrons' heat and a film's interfaces are left out.", "known_error": "It usually reads low, and it failed its check on films. For about 55 bulk oxide glasses at room temperature, it gave a median 0.8 of the measured value, and 0.65 to 1.1 for eight in ten. About a quarter of those were measured as diffusivities, which we multiplied by our own heat capacities. For 19 oxide and nitride films the median was 0.8 too, but that range was 0.5 to 1.6, and it predicted the changes between one laboratory's films no better than assuming none. In–Zn and In–Ga–Zn oxides read 0.45 to 0.75, and no oxide of Hf or Zr could be checked. Other temperatures are nearly unchecked, and the cold values can be much lower still, as Si₃N₄'s was at 100 K.", "at_300_k_w_per_m_k": 0.587, "along_x_y_and_z_at_300_k_w_per_m_k": [0.569, 0.597, 0.595], "by_temperature_w_per_m_k": {"100 K": 0.291, "150 K": 0.397, "200 K": 0.476, "250 K": 0.538, "300 K": 0.587, "400 K": 0.66, "500 K": 0.711, "600 K": 0.747}}, "dielectric_response": {"method": "Perturbation theory in r²SCAN+rVV10 by our DFT code, on a shifted 2×2×2 mesh, with the ions' part from the harmonic modes at Γ. One soft mode can dominate that part in a cell.", "known_error": "These weren't themselves checked against measurements. In 356 oxide cells both constants were a median 2% above those of a method in VASP, whose static constant erred by about 25% against measured oxides. That one was 1.6 to 1.8 times too high for five of nine films with much La or Zr, and only 0.4 to 0.6 of the four highest measured constants, those of Nb₂O₅, SrTa₂O₆, LaLuO₃ and a bismuth borate.", "electronic_dielectric_constant": 2.05, "static_dielectric_constant": 3.3, "mean_born_charges_e": {"B": 2.16, "O": -1.52, "Si": 3.15}}, "run_times": ["r²SCAN+rVV10 relaxation, perturbation theory with a field and Allen–Feldman sums in our DFT code (102 atoms): 715 s on 16 vCPUs (AMD EPYC)."]}